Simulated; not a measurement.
{"formula": "SrRuO4", "space_group": "I4_1/a", "property": "relaxed structure and formation energy", "method": {"name": "r²SCAN", "program": "our DFT code", "known_error": "On oxides and halides in our tests, it missed measured formation enthalpies by 0.07 eV per atom and volumes by 1% on average. Its competing phases and elements may have used any of our builds. Put on one zero, their energies agreed within 0.13 meV per atom in nine of ten, but about one magnetic run in fifty ended in another state."}, "notes": ["A learned potential took the relaxation's first steps, and DFT finished it. No distortion of lower symmetry was looked for, except any that an order of spins or orbitals brings, so the crystal may be unstable against one.", "The hull is built from a list of measured and predicted phases of these elements, in the same method. Most of those were relaxed by a learned potential and then loosely by DFT, which in a few left the potential's cell as it was.", "In our tests the cohesive energies of 22 transition metals missed by 0.4 eV per atom on average, and a compound carries its elements' errors in proportion.", "The formation energy is relative to fcc Sr (ferromagnetic in r²SCAN, unlike the real metal; the moments lower that metal by about 8 meV per Sr atom), hcp Ru and O₂ molecules.", "Its gap is called direct or indirect in the zone of the magnetic cell, which is twice as large as the crystal's primitive cell and folds its bands.", "The calculation leaves out spin–orbit coupling, which is strong on Ru, and can change or remove the moments, and with them the order and any gap.", "r²SCAN can choose the wrong magnetic order, or give one to a crystal that really has none."], "caution": "Some of these results are doubtful; see the notes after them.", "structure": {"origin_choice": 2, "cell": {"a": 5.379, "c": 12.095}, "sites": [["Sr", "4a", 0, 0.25, 0.125], ["Ru", "4b", 0, 0.25, 0.625], ["O", "16f", 0.1367, 0.0101, 0.7052]], "relaxed_in": "r²SCAN", "before_relaxation": {"source": "a calculated one from the Open Quantum Materials Database", "space_group": "I4_1/a", "origin_choice": 2, "cell": {"a": 5.381, "c": 12.138}, "sites": [["Sr", "4a", 0, 0.25, 0.125], ["Ru", "4b", 0, 0.25, 0.625], ["O", "16f", 0.1365, 0.0049, 0.7059]]}}, "values": {"formation_energy_eV_per_atom": -1.81, "energy_above_hull_meV_per_atom": 0, "cohesive_energy_eV_per_atom": 5.05, "band_gap_eV": 0.89, "gap_is_direct": false, "least_direct_gap_eV": 0.93, "density_g_per_cm3": 4.8, "volume_Å3_per_atom": 14.58, "magnetic_order": "antiferromagnetic", "kind_of_order_is_decided_in_this_method": true, "net_moment_μB_per_formula_unit": 0.0, "dimensions_of_bonding": 3, "is_polar": false, "nearest_neighbours_Å": {"Ru–O": 1.77, "Sr–O": 2.59}, "neighbours": {"Sr": "8 O at 2.59 Å [SrO₈ triangular dodecahedron]", "Ru": "4 O at 1.77 Å [RuO₄ tetrahedron, angles 107 to 114°]", "O": "1 Ru at 1.77 Å and 2 Sr at 2.59 Å"}, "shortest_distances_of_other_pairs_Å": {"Sr–Ru": 3.8}, "lowest_mixture_of_other_formulas": [{"formula": "Sr5Ru4O15", "space_group": "P-3c1", "share_of_atoms": 0.667, "formation_energy_eV_per_atom": -2.084, "structure_is_by_analogy": true}, {"formula": "SrRu2O6", "space_group": "P-31m", "share_of_atoms": 0.25, "formation_energy_eV_per_atom": -1.666, "structure_is_from": "the Materials Project"}, {"formula": "O2", "space_group": "C2/m", "share_of_atoms": 0.083, "formation_energy_eV_per_atom": -0.028, "structure_is_from": "the Materials Project"}], "energy_above_that_mixture_meV_per_atom": -2}, "notes_on_the_results": {"notes": ["Through its 8 O, Sr shares edges with 4 Sr, and corners with 8 Ru. Through its 4 O, Ru shares corners with 8 Sr.", "An estimate puts this formula's other structure higher. It rests on a stored DFT result in VASP's r²SCAN, shifted by a fit to the scale of our DFT code's r²SCAN. Only the shift depends on a structure that a learned potential relaxed. The nearest is in space group I4_1/amd, and is estimated to lie about 30 meV per atom higher.", "The relaxed crystal is itself among the listed phases, one from our own calculations.", "Without a U, the gap in r²SCAN of a compound with moments on an open d shell can be several times too narrow."]}, "run_times": {"relaxation_and_ground_state": ["The learned potential PET-MAD, first guess at the structure, which DFT may not use (12 atoms): 18 s on 4 vCPUs (Intel Xeon).", "Our DFT code, r²SCAN single point, 5 runs (12 atoms): from 8 s (128 k-points, light settings) to 18 s (128 k-points, spin-polarised, light settings) on 4 vCPUs (Intel Xeon), summing to 67 s.", "Our DFT code, r²SCAN single point, 6 runs (spin-polarised): from 8 s (12 atoms, 256 k-points) to 21 s (24 atoms, 128 k-points) on 16 vCPUs (AMD EPYC), summing to 71 s.", "Our DFT code, r²SCAN relaxation (12 atoms, 128 k-points, spin-polarised, 6 steps): 14 s on 16 vCPUs (AMD EPYC).", "Our DFT code, r²SCAN single point with band energies, 2 runs (24 atoms, 128 k-points, spin-polarised): 32 s (bands at 29 k-points) and 48 s (bands at 184 k-points) on 16 vCPUs (AMD EPYC).", "Together these used 50 vCPU-minutes."]}}